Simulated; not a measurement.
{"formula": "KBa2CeF8", "space_group": "I-4m2", "property": "refractive index and optical absorption", "method": {"name": "r²SCAN+U by independent particles, moved to HSE06's gap, without excitons, local fields, phonons or spin–orbit coupling", "program": "dft", "known_error": "We have no test on magnets, and in our tests on 54 other crystals with direct gaps over 1.2 eV, it missed the refractive index measured below the gap by 3% on average."}, "notes": ["Spin–orbit coupling, which is left out, splits a partly filled f shell, and may change the gap and this spectrum markedly.", "The onsets share the error of HSE06's gap. We have no test on such magnets, and in our tests on 44 magnetic insulators of 3d metals HSE06 missed the measured gap by 0.7 eV on average.", "Coordinates of k are in the reciprocal axes of the conventional cell.", "The remaining notes are on the crystal's structure and ground state.", "In our tests on UO₂, CeO₂ and CeF₃, the gap in r²SCAN+U was about 1 to 3 eV too narrow (against the measured gaps in Chen and Kaltsoyannis, J. Phys. Chem. C 126, 11426, 2022; Lukens et al., Chemical Science, 2023; and Itoh et al., Journal of Luminescence, 2009).", "r²SCAN+U can choose the wrong magnetic order, or give one to a crystal that really has none."], "caution": "Some of these results are doubtful; see the notes after them.", "values": {"refractive_index_at_long_wavelengths": 1.47, "electronic_permittivity": 2.15, "refractive_index_at_589_nm": 1.47, "birefringence_at_long_wavelengths": 0.004, "birefringence_at_589_nm": 0.004, "abbe_number": 100, "onset_of_direct_absorption_at_1_per_μm_eV": 6.42, "onset_above_band_gap_eV": 1.64, "onset_of_direct_absorption_at_10_per_μm_eV": 10.1, "direct_absorption_at_589_nm_per_μm": 0, "efficiency_of_an_ideal_solar_cell_0.5_μm_thick_by_direct_absorption_percent": 0.0}, "structure": {"cell": {"a": 6.026, "c": 12.124}, "sites": [["K", "2a", 0, 0, 0], ["Ba", "2b", 0, 0, 0.5], ["Ba", "2c", 0, 0.5, 0.25], ["Ce", "2d", 0, 0.5, 0.75], ["F", "16j", 0.2299, 0.2626, 0.6347]], "relaxed_in": "r²SCAN+U (U = 1 eV on Ce)", "starting_structure": "a calculated one from the Alexandria database"}, "ground_state": {"method": "r²SCAN+U", "program": "dft", "energy_above_hull_meV_per_atom": 15, "magnetic_order": "ferromagnetic", "kind_of_order_is_decided_in_this_method": false}, "notes_on_the_results": {"notes": ["Every transition is moved up by 2.74 eV, which makes the least direct gap 4.78 eV, as in HSE06. That is also its band gap. The spectrum's run in the DFT code moved the transitions up by 2.21 eV, and our own script moved them from there to HSE06's direct gap, keeping their dipoles and finding the change in ε₁ by the Kramers–Kronig relation.", "The transition across r²SCAN+U's least direct gap, at the zone-boundary point k = (0, 0, 1), is forbidden or nearly so: its Kane energy 2|p|²/m is under 0.01 eV. No transition at that point up to 3.0 eV higher has a mean Kane energy of 1 eV.", "Direct absorption that is under 1 per μm, but can still matter in a thick piece, begins at the least direct gap of 4.78 eV.", "Some polarisation reaches 1 per μm at 6.35 eV, and each has done so by 8.40 eV. But they don't all reach it at once until 9.18 eV. By axis, it is first reached at 6.40 eV across c and 8.40 eV along c.", "Up to 12 eV, the mean ε₂, smoothed by 0.1 eV, has a peak of 0.12 at 6.7 eV.", "The shift exceeds the gap that it corrects, so the strength of the absorption near the edge is uncertain. Where that absorption is strong, the index is uncertain too, even at long wavelengths. In a magnet one shift for all transitions is crude, and those within an ion's own shell, which colour many such crystals, are missing. Its magnetic order, with its orbitals, has less symmetry than the given structure, and so adds to any difference between polarisations. Domains, or warmth, would average that part out. r²SCAN+U misplaces the f levels of Ce, so the transitions from or to them are unreliable.", "The remaining notes are on the crystal's structure and ground state.", "The magnetic order is undecided, since the lowest states are too close to rank with confidence.", "An order of the f orbitals strains the crystal by up to 0.4% and shifts atoms by up to 0.02 Å, which is averaged out in the structure that is given."]}, "run_times": {"this_property": ["HSE06 single point with band energies, 3 runs (12 atoms, 32 k-points, bands at 1 k-point, spin-polarised): 2.0 to 3.2 min each on 16 vCPUs (Intel Xeon), summing to 7.5 min.", "PBEsol+U single point (12 atoms, 16 k-points, spin-polarised): 32 s on 4 vCPUs (Intel Xeon).", "PBEsol+U single point (12 atoms, 16 k-points, spin-polarised): 7 s on 16 vCPUs (Intel Xeon).", "PBEsol+U search for the lowest filling of the orbitals (12 atoms, 16 k-points, spin-polarised, light settings): 76 s on 4 vCPUs (Intel Xeon).", "r²SCAN+U single point with independent-particle optics, 2 runs (12 atoms, 180 k-points, spin-polarised): 3.0 min (1 k-point for the optics, 42 empty bands) and 46 min (66 empty bands, k·p interpolation between the k-points) on 4 vCPUs (Intel Xeon).", "Together these used 5.4 vCPU-hours.", "Of these, the runs added for a hybrid functional (methods run: HSE06, PBEsol+U) used 2.2 vCPU-hours.", "Of these, the runs added for an absorption spectrum (methods run: r²SCAN+U) used 3.2 vCPU-hours.", "A calculation may also rest on runs that weren't added for it."]}}